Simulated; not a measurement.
{"formula": "Lu2Pd2In", "space_group": "P4/mbm", "property": "relaxed structure and formation energy", "method": {"name": "r²SCAN", "program": "dft", "known_error": "On alloys and other crystals with few anions or none in our tests, it missed measured formation enthalpies by 0.05 eV per atom and volumes by 1.5% on average. Its competing phases and elements may have used one too. Put on one zero, their energies agreed within 0.13 meV per atom in nine of ten, but about one magnetic run in fifty ended in another state."}, "notes": ["A learned potential took the relaxation's first steps, and DFT finished it. No distortion of lower symmetry was looked for, except any that an order of spins or orbitals brings, so the crystal may be unstable against one.", "The hull is built from a list of measured and predicted phases of these elements, in the same method. Most of those were relaxed by a learned potential and then loosely by DFT, which in a few left the potential's cell as it was.", "In our tests the cohesive energies of 22 transition metals missed by 0.4 eV per atom on average, and a compound carries its elements' errors in proportion.", "The states at the Fermi level are averaged over about 0.1 eV."], "caution": "Some of these results are doubtful; see the notes after them.", "structure": {"cell": {"a": 7.624, "c": 3.577}, "sites": [["Lu", "4g", 0.1718, 0.6718, 0], ["Pd", "4h", 0.3714, 0.8714, 0.5], ["In", "2b", 0, 0, 0.5]], "relaxed_in": "r²SCAN", "before_relaxation": {"source": "a calculated one from the Materials Project", "space_group": "P4/mbm", "cell": {"a": 7.645, "c": 3.537}, "sites": [["Lu", "4g", 0.1717, 0.6717, 0], ["Pd", "4h", 0.3714, 0.8714, 0.5], ["In", "2b", 0, 0, 0.5]]}}, "values": {"formation_energy_eV_per_atom": -0.906, "energy_above_hull_meV_per_atom": 0, "cohesive_energy_eV_per_atom": 4.76, "band_gap_eV": 0.0, "states_at_fermi_level_per_eV_per_atom": 0.45, "unenhanced_sommerfeld_coefficient_mJ_per_K2_per_mol_of_atoms": 1.06, "density_g_per_cm3": 10.82, "volume_Å3_per_atom": 20.79, "magnetic_order": "none", "dimensions_of_bonding": 3, "is_polar": false, "nearest_neighbours_Å": {"Pd–Pd": 2.77, "Lu–Pd": 2.8, "Pd–In": 3.0}, "neighbours": {"Lu": "6 Pd (2 at 2.80 and 4 at 2.92 Å), 4 In at 3.34 Å and 2 Lu at 3.58 Å", "Pd": "1 Pd at 2.77 Å, 6 Lu (2 at 2.80 and 4 at 2.92 Å) and 2 In at 3.00 Å", "In": "4 Pd at 3.00 Å, 8 Lu at 3.34 Å and 2 In at 3.58 Å"}, "lowest_mixture_of_other_formulas": [{"formula": "LuPdIn", "space_group": "P-62m", "share_of_atoms": 0.6, "formation_energy_eV_per_atom": -0.855, "structure_is_from": "the Materials Project"}, {"formula": "LuPd", "space_group": "Pnma", "share_of_atoms": 0.4, "formation_energy_eV_per_atom": -0.948, "structure_is_by_analogy": true}], "energy_above_that_mixture_meV_per_atom": -14}, "notes_on_the_results": {"notes": ["The formation energy is relative to hcp Lu (ferromagnetic in r²SCAN, unlike the real metal; the moments lower it by about 25 meV per atom), fcc Pd (ferromagnetic in r²SCAN, unlike the real metal; the moments lower it by about 10 meV per atom) and tetragonal In.", "The LuPd in the mixture lies 7 meV per atom below a measured form, which is in space group Pm-3m (COD 1523057).", "Learned potentials relaxed some other structures of this formula and put them higher, and DFT didn't calculate them, so one may still be lower. The nearest is in space group Cmmm, and is estimated to lie about 40 meV per atom higher.", "The relaxed crystal is itself among the listed phases, one from the Materials Project, and the Materials Project or the COD lists a sample in its space group.", "No lower state came from starting with parallel or opposed spins."]}, "run_times": {"relaxation_and_ground_state": ["The learned potential PET-MAD, first guess at the structure, which DFT may not use (10 atoms): 25 s on 4 vCPUs (Intel Xeon).", "r²SCAN single point, 9 runs (10 atoms): from 14 s (160 k-points, light settings) to 45 s (160 k-points, spin-polarised, light settings) on 4 vCPUs (AMD EPYC), summing to 3.6 min.", "r²SCAN single point, 3 runs (20 atoms, 96 k-points, spin-polarised, light settings): 17 to 21 s each on 16 vCPUs (AMD EPYC), summing to 57 s.", "r²SCAN relaxation, 2 runs (10 atoms, 5 steps): 12 s (192 k-points) and 15 s (448 k-points) on 16 vCPUs (AMD EPYC).", "r²SCAN single point with band energies (10 atoms, 275 k-points, bands at 128 k-points): 16 s on 16 vCPUs (AMD EPYC).", "Together these used 43 vCPU-minutes."]}}